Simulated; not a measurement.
{"formula": "CsPuSn2Br8", "space_group": "P-1", "property": "refractive index and optical absorption", "method": {"name": "r²SCAN+rVV10 by independent particles, moved to HSE06's gap, without excitons, local fields, phonons or spin–orbit coupling", "program": "dft", "known_error": "We have no test on magnets, and in our tests on 54 other crystals with direct gaps over 1.2 eV, it missed the refractive index measured below the gap by 3% on average."}, "notes": ["Spin–orbit coupling, which is left out, splits a partly filled f shell, and may change the gap and this spectrum markedly.", "The onsets share the error of HSE06's gap. We have no test on such magnets, and in our tests on four magnetic dioxides of actinides HSE06 missed the measured gap by 0.3 eV on average.", "Coordinates of k are in the reciprocal axes of the conventional cell.", "The remaining notes are on the crystal's structure and ground state.", "A partly filled 5f shell has several states in r²SCAN, and a calculation can end in one that is up to 0.1 eV per atom above the lowest, with another gap and another ranking of the magnetic orders.", "r²SCAN puts the filled 5f levels of plutonium too high and the empty ones too low, so the real gap may be much wider than r²SCAN's, as it was by 1.5 to 2 eV in our tests of three dioxides.", "With spin–orbit coupling a gap in r²SCAN+rVV10 is usually too narrow, so it needn't be nearer the real one than the gap without.", "r²SCAN+rVV10 can choose the wrong magnetic order, or give one to a crystal that really has none."], "caution": "Some of these results are doubtful; see the notes after them.", "values": {"refractive_index_at_long_wavelengths": 1.91, "electronic_permittivity": 3.64, "refractive_index_at_589_nm": 1.96, "refractive_index_at_589_nm_by_polarisation": {"at 39° from b": 1.9, "at 4° from c": 1.97, "at 37° from a": 2.02}, "birefringence_at_long_wavelengths": 0.103, "birefringence_at_589_nm": 0.119, "abbe_number": 24, "onset_of_direct_absorption_at_1_per_μm_eV": 3.47, "onset_above_band_gap_eV": 0.51, "onset_of_direct_absorption_at_10_per_μm_eV": 5.05, "direct_absorption_at_589_nm_per_μm": 0, "efficiency_of_an_ideal_solar_cell_0.5_μm_thick_by_direct_absorption_percent": 1.4}, "structure": {"cell": {"a": 6.683, "b": 6.872, "c": 9.843, "alpha": 79.86, "beta": 82.4, "gamma": 89.55}, "sites": [["Cs", "1a", 0, 0, 0], ["Pu", "1b", 0, 0, 0.5], ["Sn", "2i", 0.5046, 0.5243, 0.2434], ["Br", "2i", 0.2504, 0.355, 0.4821], ["Br", "2i", 0.2727, 0.8869, 0.2822], ["Br", "2i", 0.2562, 0.8391, 0.7022], ["Br", "2i", 0.2317, 0.4472, 0.0834]], "relaxed_in": "r²SCAN+rVV10", "starting_structure": "a calculated one from the Alexandria database"}, "ground_state": {"method": "r²SCAN+rVV10", "program": "dft", "energy_above_hull_meV_per_atom": 82, "magnetic_order": "ferromagnetic", "kind_of_order_is_decided_in_this_method": false}, "notes_on_the_results": {"notes": ["Every transition is moved up by 1.98 eV, which makes the least direct gap 3.02 eV, as in HSE06. The band gap in HSE06 is 2.96 eV, and without phonons nothing is absorbed between the two.", "The transition across r²SCAN+rVV10's least direct gap, at the zone-boundary point k = (0, 0, 0.5), is forbidden or nearly so: its Kane energy 2|p|²/m is under 0.01 eV. The first transition at that point whose mean Kane energy is 1 eV or more lies 2.88 eV higher.", "Direct absorption that is under 1 per μm, but can still matter in a thick piece, begins at the least direct gap of 3.02 eV.", "Some polarisation reaches 1 per μm at 3.25 eV, and at 4.08 eV all of them do, a spread of 0.83 eV. The first polarisation lies at 39° from b and the last at 38° from b, 72° apart. In between, the strongest absorption falls back to 0.03 per μm, at 3.83 eV.", "Up to 10 eV, the mean ε₂, smoothed by 0.1 eV, has a peak of 4.8 at 6.3 eV.", "Sunlight (AM1.5G) offers 2.1 mA/cm² above the band gap of 2.96 eV, of which a film 500 nm thick on a mirror, with no reflection at its front, absorbs 0.6 by direct transitions. With only the radiative loss of a perfect absorber with that gap, a film's efficiency would be 1.4%. That is as uncertain as the absorption near the edge.", "The shift exceeds the gap that it corrects, so the strength of the absorption near the edge is uncertain. Where that absorption is strong, the index is uncertain too, even at long wavelengths. In a magnet one shift for all transitions is crude, and those within an ion's own shell, which colour many such crystals, are missing. With Pu, spin–orbit coupling could lower the edge by anything from almost nothing to about 1.2 eV, and no value from this spectrum is corrected for that. If p, d or f levels of Pu form a band edge, spin–orbit coupling mixes them, which can brighten a weak or forbidden transition, though not one that parity forbids, and can shrink the spread between polarisations. r²SCAN+rVV10 misplaces the f levels of Pu, so the transitions from or to them are unreliable.", "The remaining notes are on the crystal's structure and ground state.", "The crystal's relaxation moved far from the starting structure.", "The ground state's moments on plutonium are the spins alone, without the orbital moments that spin–orbit coupling brings. The real moments on plutonium, and their order, may be quite different, or they may vanish.", "The magnetic order is undecided, since the lowest states are too close to rank with confidence."]}, "run_times": {"this_property": ["HSE06 single point with band energies, 2 runs (12 atoms, 18 k-points, bands at 9 k-points, spin-polarised): 20 to 22 min each on 16 vCPUs (Intel Xeon).", "PBEsol+U single point, 2 runs (12 atoms, 8 k-points, spin-polarised): 11 to 88 s each on 4 vCPUs (AMD EPYC).", "PBEsol+U search for the lowest filling of the orbitals (12 atoms, 8 k-points, spin-polarised, light settings): 1.7 min on 4 vCPUs (AMD EPYC).", "r²SCAN+rVV10 single point with independent-particle optics, 2 runs (12 atoms, 96 k-points, spin-polarised): 3.8 min (1 k-point for the optics, 33 empty bands) and 13 min (87 empty bands, k·p interpolation between the k-points) on 16 vCPUs (AMD EPYC).", "Together these used 16 vCPU-hours."]}}